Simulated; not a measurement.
{"formula": "MgAl2C2", "space_group": "P-3m1", "property": "relaxed structure and formation energy", "method": {"name": "r²SCAN", "program": "dft", "known_error": "On alloys and other crystals with few anions or none in our tests, it missed measured formation enthalpies by 0.05 eV per atom and volumes by 1.5% on average. Its competing phases and elements may have used any of our builds. Put on one zero, their energies agreed within 0.13 meV per atom in nine of ten, but about one magnetic run in fifty ended in another state."}, "notes": ["The hull is built from a list of measured and predicted phases of these elements, in the same method. Most of those were relaxed by a learned potential and then loosely by DFT, which in a few left the potential's cell as it was.", "The formation energy is relative to hcp Mg, fcc Al and graphite.", "Our list of phases has no other structure of this formula, so none was compared.", "The gap in r²SCAN is typically 20 to 30% too narrow, by our tests."], "values": {"formation_energy_eV_per_atom": -0.189, "energy_above_hull_meV_per_atom": 0, "cohesive_energy_eV_per_atom": 5.01, "band_gap_eV": 2.12, "gap_is_direct": false, "least_direct_gap_eV": 3.39, "density_g_per_cm3": 2.98, "volume_Å3_per_atom": 11.4, "magnetic_order": "none", "dimensions_of_bonding": 3, "is_polar": false, "nearest_neighbours_Å": {"Al–C": 2.0, "Mg–C": 2.5}, "neighbours": {"Mg": "6 C at 2.50 Å and 6 Al at 2.81 Å [MgC₆ octahedron, angles 85 to 95°]", "Al": "4 C (3 at 2.00 and 1 at 2.19 Å), 3 Al at 2.60 Å and 3 Mg at 2.81 Å [AlC₄ tetrahedron, angles 103 to 115°]", "C": "4 Al (3 at 2.00 and 1 at 2.19 Å) and 3 Mg at 2.50 Å"}, "shortest_distances_of_other_pairs_Å": {"Mg–Mg": 3.37}, "lowest_mixture_of_other_formulas": [{"formula": "Al4C3", "space_group": "R-3m", "share_of_atoms": 0.7, "formation_energy_eV_per_atom": -0.22, "structure_is_from": "the Materials Project"}, {"formula": "Mg", "share_of_atoms": 0.2}, {"formula": "C", "share_of_atoms": 0.1}], "energy_above_that_mixture_meV_per_atom": -35}, "measured": ["Measured at 298 K: a = 3.377 Å and c = 5.817 Å (Bosselet et al., European Journal of Solid State and Inorganic Chemistry, 1998; COD 4030910). The relaxed volume is 0.8% smaller. In the measured cell, the relaxed fractional coordinates put every atom within 0.16 Å of its measured place. One Al atom's 3 nearest Al in the measured crystal lie at a mean of 2.42 Å, and in the relaxed one the same atoms lie at a mean of 2.60 Å. One Mg atom's 6 nearest Al in the measured crystal lie at a mean of 2.94 Å, and in the relaxed one the same atoms lie at a mean of 2.81 Å. Either the calculation or the measurement may be at fault, since published coordinates are often much less sure than the cell.", "Measured: volume 11.49 Å³/atom (298 K, diffraction)."], "structure": {"cell": {"a": 3.373, "c": 5.785}, "sites": [["Mg", "1a", 0, 0, 0], ["Al", "2d", "1/3", "2/3", 0.3506], ["C", "2d", "1/3", "2/3", 0.7296]], "relaxed_in": "r²SCAN", "before_relaxation": {"source": "a measured one from the Crystallography Open Database", "space_group": "P-3m1", "cell": {"a": 3.377, "c": 5.817}, "sites": [["Mg", "1a", 0, 0, 0], ["Al", "2d", "1/3", "2/3", 0.3773], ["C", "2d", "1/3", "2/3", 0.7346]]}}, "notes_on_the_results": {"notes": ["DFT reaches this structure both by itself and after a learned potential has taken the relaxation's first steps. No distortion of lower symmetry was looked for, except any that an order of spins or orbitals brings, so the crystal may be unstable against one.", "Through its 6 C, Mg shares edges with 6 Mg and 6 Al, and corners with 12 Al. Through its 4 C, Al shares edges with 3 Mg and 3 Al, and corners with 6 Mg and 6 Al (Al–C–Al 115°).", "The relaxed crystal is itself among the listed phases, one from the Materials Project, and the Materials Project or the COD lists a sample in its space group.", "No moments survive from a start with parallel spins.", "The band gap is indirect, from a point near k = (0.09, 0.08, 0) to a point near k = (0, 0.48, 0.33). The least direct gap lies at a point near k = (0.02, 0.4, 0.31). Here k is in the reciprocal axes of the conventional cell."]}, "run_times": {"relaxation_and_ground_state": ["r²SCAN single point, 3 runs (5 atoms): from 5 s (196 k-points, spin-polarised) to 9 s (847 k-points) on 4 vCPUs (Intel Xeon), summing to 20 s.", "r²SCAN relaxation, 2 runs (5 atoms): 4 s (144 k-points, 7 steps) and 6 s (196 k-points, 5 steps) on 4 vCPUs (Intel Xeon 6975P-C).", "r²SCAN single point with band energies, 4 runs (5 atoms, 196 k-points): from 2 s (bands at 36 k-points) to 5 s (bands at 42 k-points) on 4 vCPUs, summing to 13 s.", "Together these used 2.9 vCPU-minutes."]}}